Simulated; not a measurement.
{"formula": "Y3CuAl3", "space_group": "C2/m", "property": "electric field gradients and quadrupole couplings", "method": {"name": "r²SCAN", "program": "dft", "known_error": "In our tests on 74 crystals, none a known magnet or with a U, 83 quadrupole couplings lay typically 10% from the measured ones, but small ones can be far off, and in four salts with nearly degenerate d orbitals Fe's Mössbauer splittings were mostly 1.6 to 3 times too large."}, "notes": ["The gradients are for atoms at rest. Vzz is the tensor's principal value of largest size. A coupling is the size of eQVzz/h, for the isotope's tabulated quadrupole moment Q (Stone, IAEA, INDC(NDS)-0833, 2021). A site's number counts its element's sites in the structure's order.", "The gradients are those of the magnetic state, whose order, uneven filling of the orbitals or slight distortion can give a site a gradient or an asymmetry that the structure's symmetry forbids. Where it makes a site's atoms differ, the largest is given. An NQR line leaves out the hyperfine field of that order, which would split it."], "caution": "Some of these results are doubtful; see the notes after them.", "structure": {"cell": {"a": 10.815, "b": 4.388, "c": 14.365, "beta": 110.54}, "sites": [["Y", "4i", 0.0304, 0, 0.3826], ["Y", "4i", 0.1015, 0, 0.9204], ["Y", "4i", 0.2483, 0, 0.2287], ["Cu", "4i", 0.2511, 0, 0.6016], ["Al", "4i", 0.3558, 0, 0.4597], ["Al", "4i", 0.3906, 0, 0.923], ["Al", "4i", 0.453, 0, 0.7602]], "relaxed_in": "r²SCAN", "starting_structure": "a calculated one from the Alexandria database"}, "values": {"sites": {"Y1": {"Vzz_1e21_V_per_m2": 3.01, "asymmetry": 0.96}, "Y2": {"Vzz_1e21_V_per_m2": 2.73, "asymmetry": 0.72}, "Y3": {"Vzz_1e21_V_per_m2": 2.65, "asymmetry": 0.46}, "Cu": {"Vzz_1e21_V_per_m2": 2.17, "asymmetry": 0.33, "Vzz_axis": "towards a neighbouring Al", "isotope": "63Cu", "quadrupole_coupling_size_MHz": 11.5, "highest_NQR_line_MHz": 5.87}, "Al1": {"Vzz_1e21_V_per_m2": -1.78, "asymmetry": 0.86, "isotope": "27Al", "quadrupole_coupling_size_MHz": 6.3, "highest_NQR_line_MHz": 1.7}, "Al2": {"Vzz_1e21_V_per_m2": 0.8, "asymmetry": 0.32, "isotope": "27Al", "quadrupole_coupling_size_MHz": 2.83, "highest_NQR_line_MHz": 0.832}, "Al3": {"Vzz_1e21_V_per_m2": 0.57, "asymmetry": 0.0, "isotope": "27Al", "quadrupole_coupling_size_MHz": 2.02, "highest_NQR_line_MHz": 0.606}}}, "ground_state": {"method": "r²SCAN", "program": "dft", "energy_above_hull_meV_per_atom": 30, "magnetic_order": "ferromagnetic"}, "notes_on_the_results": {"notes": ["By Löwdin's projections, Cu's d orbitals hold 9.68 electrons, and dxy + dx²−y² − (dxz + dyz)/2 − dz² is −0.02, with z along the axis of Vzz. These counts move charge from anions to cations, so they compare only between sites with like neighbours, and to about 0.03 electron. A positive imbalance makes Vzz more positive, but uneven p orbitals, which aren't counted, often outweigh it.", "At Y1, Y2, Y3, Al1, Al2 and Al3, a coarser mesh of k-points may change the gradient by up to a quarter, or by 0.04 × 10²¹ V/m² where it is small.", "Where the asymmetry is near 1, Vzz's sign and axis say little.", "The remaining notes are on the crystal's structure and ground state.", "DFT often gives a metal weak moments that the real one lacks, so this one's may not be real."]}, "run_times": {"this_property": ["r²SCAN single point with electric field gradients, 2 runs (14 atoms, spin-polarised): 64 s (288 k-points) and 2.1 min (720 k-points) on 16 vCPUs (AMD EPYC).", "r²SCAN single point (14 atoms, 288 k-points, spin-polarised): 87 s on 16 vCPUs (AMD EPYC).", "Together these used 74 vCPU-minutes."]}}